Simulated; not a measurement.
{"formula": "LiCSO3F3", "space_group": "P2_1/c", "property": "lattice thermal conductivity", "of": {"temperature_K": 300}, "method": {"name": "the phonons' Boltzmann equation with three-phonon, four-phonon and isotope scattering, and wave-like tunnelling between branches, on forces from r²SCAN+rVV10", "program": "The DFT code, phono3py 4.13 and FourPhonon 1.3, with our own scripts for the force constants", "known_error": "In our tests near 300 K, some in PBEsol, crystals that were too anharmonic for this method or had imaginary modes came out at 0.3 to 4 times the measured value."}, "notes": ["An element's sites are numbered in the order in which the structure lists them.", "Wavevectors q are in the reciprocal axes of the conventional cell.", "The remaining notes are on the crystal's structure and ground state.", "The gap in r²SCAN+rVV10 is typically 20 to 30% too narrow, by our tests."], "caution": "Some of these results are doubtful; see the notes after them.", "values": {"conductivity_W_per_m_K": null}, "structure": {"cell": {"a": 9.801, "b": 4.977, "c": 9.484, "beta": 93}, "sites": [["Li", "4e", 0.1035, 0.1116, 0.0927], ["C", "4e", 0.3501, 0.722, 0.4109], ["S", "4e", 0.1843, 0.6038, 0.915], ["O", "4e", 0.091, 0.6815, 0.4542], ["O", "4e", 0.1554, -0.0049, 0.2735], ["O", "4e", 0.2063, 0.0993, 0.5227], ["F", "4e", 0.3403, 0.5159, 0.3221], ["F", "4e", 0.3838, 0.6316, 0.5408], ["F", "4e", 0.4457, 0.6102, 0.8703]], "relaxed_in": "r²SCAN+rVV10", "starting_structure": "a measured one from the Crystallography Open Database"}, "ground_state": {"method": "r²SCAN+rVV10", "program": "dft", "energy_above_hull_meV_per_atom": 135, "magnetic_order": "none"}, "notes_on_the_results": {"notes": ["The conductivity isn't settled, since the calculation gives its phonons a mean width of 37.2% of their frequencies, counting none as over 100%, which is too wide for the method, whose limit is 8%. That width may be the method's error, since the crystal has stiff bonds, with phonons up to 1361 cm⁻¹, and where such bonds swing, as in a molecular ion, this method can overstate four-phonon scattering. Without four-phonon scattering, whose calculated rates are unsure once they are so high, the mean width would be 5.3%. The fitted force constants give no imaginary phonon.", "Much of the heat would pass by tunnelling between modes, which this method overestimates in a crystal of weakly bound layers, chains or molecules. The solution itself came to 1.11 W/(m K), as a mean over directions. That and the figures below may be far off, and count as no values. In our tests, crystals that were too anharmonic mostly came out at 0.4 to 0.9 times their measured conductivities, but CuI at 4 times. The force constants were fitted to the forces in 70 randomly displaced supercells, with Born charges found by perturbation theory with r²SCAN.", "By direction, the solution came to 0.76 W/(m K) along a, 1.19 along b and 1.36 along c. The lowest isn't settled, since much of it is tunnelling between modes, which this method overestimates across weakly bound layers or chains.", "The heat capacity is 2.05 MJ/(m³ K). In displacements as large as classical thermal motion's, the cubic forces are 13% of the harmonic ones. The strongest bonds set that figure, which says little of a loosely held atom. Over all the modes, most of which carry little heat, the phonons' widths are on average 37.2% of their frequencies, and would be 5.3% without four-phonon scattering. Four-phonon collisions make 54% of the scattering of those that carry the heat.", "Half of the heat is carried by phonons below 68 cm⁻¹, and nine tenths below 492, in a spectrum that reaches 1361 and whose widest gap runs from 770 to 1029. Half is carried by free paths of over 0.34 nm, in modes that hold 3.8% of the heat capacity. Half is carried by phonons that are faster than 1.2 km/s, and half by those that live longer than 0.44 ps. These medians follow whichever modes still carry the heat, so more scattering can raise them.", "By frequency, in steps of 100 cm⁻¹ from zero, the shares of the heat are 53, 6, 4, 15, 13, 3 and 4%, with 3% above 700. By branch, counted from the lowest at each wavevector, the first 6 carry 16, 13, 9, 2, 1 and 2%, and the other 102 together 56%.", "These are the 8 modes with the largest shares of the heat on this mesh of 225 wavevectors, each with its number of equivalent wavevectors, its frequency, speed and lifetime, and their joint share: branch 1 at q = (1/5, 0, 0), ×2, 13 cm⁻¹, 2.8 km/s, 2.2 ps, 3.6%; branch 1 at q = (0, 0, 1/5), ×2, 12 cm⁻¹, 2.0 km/s, 4.1 ps, 3.6%; branch 2 at q = (1/5, 1/9, −1/5), ×4, 21 cm⁻¹, 1.6 km/s, 3.5 ps, 3.4%; branch 3 at q = (1/5, 0, 0), ×2, 21 cm⁻¹, 2.8 km/s, 1.8 ps, 3.0%; branch 2 at q = (0, 1/9, 1/5), ×4, 22 cm⁻¹, 1.8 km/s, 1.7 ps, 2.4%; branch 1 at q = (1/5, 1/9, 1/5), ×4, 21 cm⁻¹, 1.7 km/s, 2.0 ps, 2.1%; branch 1 at q = (0, 1/9, 1/5), ×4, 16 cm⁻¹, 1.5 km/s, 2.0 ps, 1.9%; branch 3 at q = (1/5, 0, 1/5), ×2, 34 cm⁻¹, 2.7 km/s, 1.2 ps, 1.6%. The modes nearest Γ also stand for the longer waves that the mesh misses, so their shares, and those of the lowest frequencies, depend on the mesh. The four-phonon rates are sampled at random, so the lifetime and share of a mode that is scattered mostly that way can be far off.", "It would be 18% higher without four-phonon scattering, the same with one isotope of each element, and the same by relaxation times, which treat every collision as resisting the flow. Tunnelling between modes gives 94% of it, or 1.0 W/(m K), which is left out of the shares of the heat above. In grains of 100 nm, whose walls scatter every phonon, it is 1.11 W/(m K), or 100% as much. That includes 1.0 W/(m K) of tunnelling, which was calculated again with the walls' scattering added to the modes' widths. Of the heat in those grains, tunnelling aside, half is carried below 75 cm⁻¹ and nine tenths below 493, and the lowest three branches carry 38%. Tunnelling isn't calculated again for the mean values without four-phonon scattering and with one isotope of each element, but is held at 1.0 W/(m K).", "By the fitted force constants, the lowest optical mode at Γ is 34 cm⁻¹, with 51% of its kinetic energy on O (22% on O2 and 17% on O1), 24% on S and 19% on F; and the lowest mode of the waves that double the cell, at q = (0, 0, 1/2), is 26 cm⁻¹, moving the atoms mostly along b, with 36% of its kinetic energy on F (12% on F3 and 12% on F1), 33% on O (13% on O3 and 11% on O1) and 20% on S. Under 40 cm⁻¹ the fit can be off by tens of cm⁻¹, and can hide a weak instability. A mode can be low because its atoms are heavy, so these shares needn't show which atom is held most loosely.", "At 300 K its phonons are strongly damped. Heat then also shifts their frequencies, which is left out, and can change the value by a third or more. The widths and the four-phonon share may be too high, and the conductivity too low, since the crystal has stiff bonds, with phonons up to 1361 cm⁻¹, and where such bonds swing, as in a molecular ion, this method can overstate four-phonon scattering.", "A separate calculation of its harmonic spectrum, by frozen waves, found no imaginary mode at its own wavevectors.", "The remaining notes are on the crystal's structure and ground state.", "Its volume ends 7% smaller than in the measured structure from which it began. The calculation leaves out thermal and zero-point expansion."]}, "run_times": {"this_property": ["Drawing of randomly displaced supercells: 5 s on 4 vCPUs (AMD EPYC).", "r²SCAN+rVV10 single point, 74 runs: from 6 s (180 atoms, 1 k-point) to 74 s (180 atoms, 4 k-points) on 16 vCPUs, summing to 32 min.", "r²SCAN DFPT permittivity and Born charges with their ground state (36 atoms, 24 k-points, further k-points of its own for the field's response): 12 s on 16 vCPUs (AMD EPYC).", "phono3py and FourPhonon, phonon Boltzmann transport with three-phonon scattering and randomly sampled four-phonon processes, after a fit of force constants to given forces (36 atoms, 225 three-phonon q-points): 23 min on 16 vCPUs (AMD EPYC).", "Together these used 15 vCPU-hours."]}}